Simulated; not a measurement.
{"material": "Na(110) on B-ended YB₂(0001) (aluminium diboride structure)", "family": "metal films on borides", "design": {"metal": "Na(110)", "substrate": "YB2(0001):B"}, "interface": "Na(110) on B-ended YB₂(0001) (aluminium diboride structure)", "metal_structure": "bcc", "model": "A clean film on a clean face, at 0 K. It is strained to a common cell with at least six of its atoms to a layer, and never to a smaller one or a multiple of that, even where the two lattices match, so it usually meets the face at many different sites. The work of adhesion is the work to part them, or twice the metal's surface energy if that is less. The contact angle follows from it by the Young–Dupré equation.", "method": "r²SCAN+rVV10 with PAW at 450 eV, in the DFT code. The learned potential PET-MAD searched for the face's reconstruction and the film's placing, and DFT relaxed the lowest that it found, with the ceramic's lower half held and the film's outer layers rigid. There is no dipole correction. Each material's crystal and surface energy, and an insulator's band edges, were calculated once beforehand, and aren't among this design's timed runs.", "check_against_measurements": {"summary": "The work of adhesion was compared with published wetting, mostly read at second hand (Samsonov 1973, Passerone 2006 and 2007, and others). Nearly all is of liquid drops, whose works were divided by 0.78, the median ratio of the liquids' measured tensions to the calculated surface energies. On 18 pairs, changes were 1.21 J/m² off, against 1.36 for predicting none. All 18 were calculated to wet fully, though 13 were measured at over 90°, perhaps on oxidised faces. Each value is then twice the metal's surface energy, whatever the substrate. With one disputed pair, Cu on TiB₂, the method is no better than predicting no change. The height is unchecked. Those pairs are all on TiB₂, ZrB₂ and HfB₂, so the other borides are unchecked, as are films of Sb, Bi and compounds.", "properties": {"work of adhesion": {"bar": "missed, with an error in a change of 1.21 J/m² where at most 0.45 was allowed, and 55% of signs right where 80% were needed", "least_change_taken_as_resolved": "1.3 J/m²"}}}, "warnings": ["This face's ending names its highest atoms, or an ionic crystal's highest cation, which needn't make up its whole outer plane."], "caution": "Some of these results are doubtful; see the notes after them.", "work_of_adhesion_J_per_m2": 0.53, "work_to_part_J_per_m2": 2.27, "work_to_part_before_sides_relax_J_per_m2": 2.48, "work_to_part_by_PET_MAD_J_per_m2": 2.36, "given_back_as_sides_relax_J_per_m2": {"film": 0.13, "ceramic": 0.07}, "contact_angle_degrees": 0, "metal_surface_energy_J_per_m2": 0.26, "ceramic_surface_energy_mean_of_both_faces_J_per_m2": 3.16, "first_layer_above_highest_ceramic_atom_angstrom": 1.92, "first_layer_to_nearest_ceramic_atom": {"Na–B": {"least_angstrom": 2.58, "mean_angstrom": 2.65, "film_atoms": 7, "film_atoms_near_the_least": 7, "near_means_within_angstrom": 0.35}, "Na–Y": {"least_angstrom": 3.78, "mean_angstrom": 3.81, "film_atoms": 7, "film_atoms_near_the_least": 7, "near_means_within_angstrom": 0.35}}, "in_the_top_angstrom_of_a_cell_of_the_bare_face": "2 B", "area_angstrom2": 84.6, "film_principal_strains": [0.0063, -0.0414], "angle_as_laid_between_film_shortest_in_plane_bond_and_face_shortest_repeat_degrees": 6.6, "k_mesh": [5, 2, 1], "crystals": ["YB₂ is indexed in P6/mmm, with a = 3.294 Å, c = 3.857 Å, as DFT relaxed it. It started from the Crystallography Open Database's entry 1510853, which PET-MAD relaxed first."], "structure_relaxed_by_PET_MAD": {"cell_angstrom": [[4.942, -2.853, 0.0], [4.942, 14.266, 0.0], [0.0, 0.0, 31.89]], "elements": ["B", "B", "B", "B", "B", "B", "B", "B", "B", "B", "B", "B", "B", "B", "B", "B", "B", "B", "Y", "Y", "Y", "Y", "Y", "Y", "Y", "Y", "Y", "B", "B", "B", "B", "B", "B", "B", "B", "B", "B", "B", "B", "B", "B", "B", "B", "B", "B", "Y", "Y", "Y", "Y", "Y", "Y", "Y", "Y", "Y", "B", "B", "B", "B", "B", "B", "B", "B", "B", "B", "B", "B", "B", "B", "B", "B", "B", "B", "Y", "Y", "Y", "Y", "Y", "Y", "Y", "Y", "Y", "Na", "Na", "Na", "Na", "Na", "Na", "Na", "Na", "Na", "Na", "Na", "Na", "Na", "Na", "Na", "Na", "Na", "Na", "Na", "Na", "Na", "Na", "Na", "Na", "Na", "Na", "Na", "Na"], "positions_angstrom": [[8.243, 6.682, 15.105], [6.57, 3.785, 15.105], [4.936, 6.66, 15.111], [4.924, 0.908, 15.019], [3.268, 3.762, 15.08], [8.279, 12.374, 14.962], [1.666, 0.908, 14.962], [6.613, 9.553, 15.08], [4.97, 12.398, 15.02], [4.972, 10.503, 15.08], [3.304, 7.604, 15.111], [6.613, 7.626, 15.105], [1.628, 4.711, 15.079], [4.94, 4.728, 15.105], [4.898, -0.957, 14.961], [3.269, 1.865, 15.018], [8.258, 10.503, 15.019], [1.64, -0.909, 14.961], [6.594, 11.42, 13.209], [4.946, 8.565, 13.255], [8.24, 8.563, 13.232], [3.292, 5.701, 13.254], [6.59, 5.706, 13.258], [1.644, 2.846, 13.208], [4.94, 2.849, 13.232], [0.001, -0.001, 13.172], [3.297, 0.003, 13.165], [3.297, 9.507, 11.27], [6.593, 3.804, 11.27], [4.944, 6.656, 11.275], [4.948, 0.956, 11.244], [3.299, 3.806, 11.258], [3.295, -1.905, 11.237], [1.65, 0.954, 11.237], [6.59, 9.506, 11.259], [4.942, 12.357, 11.245], [4.941, 10.458, 11.258], [3.296, 7.608, 11.274], [6.589, 7.607, 11.27], [6.592, 1.906, 11.258], [4.944, 4.757, 11.27], [4.946, -0.949, 11.237], [3.298, 1.908, 11.244], [8.234, 10.457, 11.245], [1.648, -0.954, 11.237], [6.589, 11.412, 9.332], [4.942, 8.559, 9.332], [8.236, 8.559, 9.332], [3.294, 5.706, 9.332], [6.589, 5.706, 9.332], [1.647, 2.853, 9.332], [4.942, 2.853, 9.332], [0.0, 0.0, 9.332], [3.294, -0.0, 9.332], [8.236, 6.657, 7.378], [6.589, 3.804, 7.378], [4.941, 6.657, 7.378], [4.941, 0.951, 7.378], [3.294, 3.804, 7.378], [3.294, -1.902, 7.378], [1.647, 0.951, 7.378], [6.589, 9.51, 7.378], [4.941, 12.364, 7.378], [4.941, 10.461, 7.377], [3.294, 7.608, 7.377], [6.588, 7.608, 7.377], [6.588, 1.902, 7.377], [4.941, 4.755, 7.377], [4.941, -0.951, 7.377], [3.294, 1.902, 7.377], [8.236, 10.461, 7.377], [6.588, 13.314, 7.377], [6.588, 11.412, 5.5], [4.941, 8.559, 5.5], [8.236, 8.559, 5.5], [3.294, 5.706, 5.5], [6.588, 5.706, 5.5], [1.647, 2.853, 5.5], [4.941, 2.853, 5.5], [9.883, 11.412, 5.5], [3.294, 0.0, 5.5], [11.278, 13.83, 17.008], [14.707, 14.06, 17.01], [13.129, 17.03, 17.03], [16.476, 17.119, 17.038], [14.882, 20.066, 17.03], [18.242, 20.181, 17.01], [11.786, 8.999, 17.012], [9.758, 11.129, 20.294], [13.345, 11.639, 20.308], [11.957, 14.945, 20.474], [15.462, 15.31, 20.445], [14.02, 18.517, 20.444], [17.52, 18.87, 20.443], [16.086, 22.088, 20.472], [10.843, 13.005, 23.414], [14.373, 13.413, 23.414], [12.961, 16.674, 23.414], [16.491, 17.081, 23.414], [15.079, 20.342, 23.414], [18.609, 20.749, 23.414], [12.255, 9.744, 23.414], [9.784, 11.171, 26.39], [13.314, 11.579, 26.39], [11.902, 14.839, 26.39], [15.432, 15.247, 26.39], [14.02, 18.508, 26.39], [17.55, 18.915, 26.39], [16.138, 22.176, 26.39]]}, "structure_relaxed_by_DFT": {"cell_angstrom": [[4.942, -2.853, 0.0], [4.942, 14.266, 0.0], [0.0, 0.0, 31.89]], "elements": ["B", "B", "B", "B", "B", "B", "B", "B", "B", "B", "B", "B", "B", "B", "B", "B", "B", "B", "Y", "Y", "Y", "Y", "Y", "Y", "Y", "Y", "Y", "B", "B", "B", "B", "B", "B", "B", "B", "B", "B", "B", "B", "B", "B", "B", "B", "B", "B", "Y", "Y", "Y", "Y", "Y", "Y", "Y", "Y", "Y", "B", "B", "B", "B", "B", "B", "B", "B", "B", "B", "B", "B", "B", "B", "B", "B", "B", "B", "Y", "Y", "Y", "Y", "Y", "Y", "Y", "Y", "Y", "Na", "Na", "Na", "Na", "Na", "Na", "Na", "Na", "Na", "Na", "Na", "Na", "Na", "Na", "Na", "Na", "Na", "Na", "Na", "Na", "Na", "Na", "Na", "Na", "Na", "Na", "Na", "Na"], "positions_angstrom": [[8.234, 6.687, 15.104], [6.562, 3.791, 15.104], [4.929, 6.663, 15.106], [4.94, 0.906, 15.032], [3.264, 3.757, 15.087], [8.258, 12.375, 14.977], [1.643, 0.93, 14.977], [6.616, 9.56, 15.088], [4.981, 12.39, 15.033], [4.975, 10.511, 15.087], [3.309, 7.603, 15.107], [6.619, 7.623, 15.104], [1.622, 4.708, 15.087], [4.946, 4.728, 15.104], [4.928, -0.963, 14.976], [3.258, 1.88, 15.032], [8.243, 10.51, 15.033], [1.649, -0.925, 14.977], [6.592, 11.417, 13.18], [4.95, 8.573, 13.25], [8.244, 8.572, 13.223], [3.288, 5.695, 13.249], [6.59, 5.707, 13.241], [1.646, 2.851, 13.178], [4.935, 2.843, 13.224], [-0.001, -0.003, 13.178], [3.297, 0.005, 13.183], [3.295, 9.509, 11.27], [6.591, 3.806, 11.269], [4.941, 6.659, 11.275], [4.944, 0.955, 11.24], [3.298, 3.808, 11.254], [3.295, -1.902, 11.233], [1.648, 0.952, 11.234], [6.588, 9.506, 11.255], [4.94, 12.36, 11.241], [4.939, 10.458, 11.255], [3.296, 7.608, 11.275], [6.588, 7.608, 11.27], [6.591, 1.907, 11.255], [4.942, 4.758, 11.269], [4.942, -0.95, 11.234], [3.297, 1.905, 11.24], [8.235, 10.458, 11.241], [1.648, -0.951, 11.234], [6.589, 11.412, 9.332], [4.942, 8.559, 9.332], [8.236, 8.559, 9.332], [3.294, 5.706, 9.332], [6.589, 5.706, 9.332], [1.647, 2.853, 9.332], [4.942, 2.853, 9.332], [0.0, 0.0, 9.332], [3.294, 0.0, 9.332], [8.236, 6.657, 7.378], [6.589, 3.804, 7.378], [4.941, 6.657, 7.378], [4.941, 0.951, 7.378], [3.294, 3.804, 7.378], [3.294, -1.902, 7.378], [1.647, 0.951, 7.378], [6.589, 9.51, 7.378], [4.941, 12.364, 7.378], [4.941, 10.461, 7.377], [3.294, 7.608, 7.377], [6.588, 7.608, 7.377], [6.588, 1.902, 7.377], [4.941, 4.755, 7.377], [4.941, -0.951, 7.377], [3.294, 1.902, 7.377], [8.236, 10.461, 7.377], [6.588, 13.314, 7.377], [6.588, 11.412, 5.5], [4.941, 8.559, 5.5], [8.236, 8.559, 5.5], [3.294, 5.706, 5.5], [6.588, 5.706, 5.5], [1.647, 2.853, 5.5], [4.941, 2.853, 5.5], [9.883, 11.412, 5.5], [3.294, 0.0, 5.5], [11.315, 13.891, 17.029], [14.721, 14.085, 17.013], [13.132, 17.038, 17.03], [16.474, 17.119, 17.038], [14.874, 20.054, 17.03], [18.226, 20.154, 17.013], [11.748, 8.934, 17.027], [9.753, 11.128, 20.154], [13.343, 11.641, 20.158], [11.961, 14.95, 20.434], [15.461, 15.306, 20.382], [14.02, 18.515, 20.387], [17.52, 18.872, 20.379], [16.078, 22.082, 20.431], [10.844, 13.007, 23.399], [14.374, 13.415, 23.399], [12.962, 16.676, 23.399], [16.492, 17.083, 23.399], [15.08, 20.344, 23.399], [18.61, 20.751, 23.399], [12.256, 9.746, 23.399], [9.785, 11.173, 26.375], [13.315, 11.581, 26.375], [11.903, 14.841, 26.375], [15.433, 15.249, 26.375], [14.021, 18.51, 26.375], [17.551, 18.917, 26.375], [16.139, 22.178, 26.375]]}, "work_of_adhesion_is_capped": "The calculated work to part is larger than the metal's own work of cohesion, so the work of adhesion is the latter. The work to part is the interface's, and a margin of under about 0.1 J/m² doesn't settle which would break first.", "notes_on_the_results": {"warnings": ["The first layer's atoms have moved sideways against one another by 0.7 Å in rms, so that layer has turned or rearranged under the rest of the film, and the results are for that structure. In PET-MAD this placing takes 2.36 J/m² to part, against a median of 2.36 for all 16."]}, "run_times": ["search of a film's placings with PET-MAD (109 atoms): 58 s on 16 vCPUs (AMD EPYC).", "r²SCAN+rVV10 relaxation of a slab, 5 runs (28 to 109 atoms): 61 to 708 s each on 16 vCPUs (AMD EPYC, Intel Xeon)."]}